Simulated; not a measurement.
{"formula": "Sr2Ag2Sn", "space_group": "P4/mbm", "property": "electric field gradients and quadrupole couplings", "method": {"name": "r²SCAN", "program": "dft", "known_error": "In our tests on 74 crystals, 83 quadrupole couplings of various elements lay typically 10% from the measured ones, and within 25% four times in five, though small ones can be far off."}, "notes": ["The gradients are for atoms at rest. Vzz is the tensor's principal value of largest size. A coupling is the size of eQVzz/h, for the isotope's tabulated quadrupole moment Q (Stone, IAEA, INDC(NDS)-0833, 2021).", "Spin–orbit coupling is left out, which can move the gradients at and beside Sn. In our tests it moved some heavy elements' by next to nothing, and Bi's in Bi₂Se₃ by over half."], "caution": "Some of these results are doubtful; see the notes after them.", "structure": {"cell": {"a": 8.042, "c": 4.396}, "sites": [["Sr", "4g", 0.1837, 0.6837, 0], ["Ag", "4h", 0.3802, 0.8802, 0.5], ["Sn", "2b", 0, 0, 0.5]], "relaxed_in": "r²SCAN", "starting_structure": "a calculated one from the Alexandria database"}, "values": {"sites": {"Sr": {"Vzz_1e21_V_per_m2": -1.34, "asymmetry": 0.78, "Vzz_axis": "along c", "isotope": "87Sr", "quadrupole_coupling_size_MHz": 9.89, "highest_NQR_line_MHz": 1.57}, "Ag": {"Vzz_1e21_V_per_m2": 10.7, "asymmetry": 0.05}, "Sn": {"Vzz_1e21_V_per_m2": 3.3, "asymmetry": 0.0}}}, "ground_state": {"method": "r²SCAN", "program": "dft", "energy_above_hull_meV_per_atom": 105, "magnetic_order": "none"}, "notes_on_the_results": {"notes": ["At Ag and Sn, a coarser mesh of k-points may change the gradient by up to a quarter, or by 0.04 × 10²¹ V/m² where it is small.", "The remaining notes are on the crystal's structure and ground state.", "Another structure of this formula, one from OQMD in space group C2/c, lies 95 meV per atom below the crystal."]}, "run_times": {"this_property": ["r²SCAN single point with electric field gradients, 2 runs (10 atoms): 10 s (648 k-points) and 11 s (1,300 k-points) on 16 vCPUs."]}}